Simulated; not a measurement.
{"formula": "TlSr2OsO6", "space_group": "P1", "property": "Bader charges", "method": {"name": "r²SCAN, with Bader's analysis of the density", "program": "our DFT code", "known_error": "In our tests on over 100 crystals, our DFT code's and VASP's mean charges of an element differed by 0.01 e in the median, and by about 0.3 e at most, in perchlorates, where our DFT code's match a calculation with all the electrons."}, "notes": ["Sites are numbered by element in the order of the structure's list, and are given only where an element's atoms differ by 0.05 e or more.", "A Bader charge is not an oxidation state: in a salt it's usually smaller, and in an alloy it also counts how the atoms share the space.", "Our own script averages the atoms' charges, and gives any maximum of the density on a bond between two like atoms of a non-metal or metalloid to those atoms.", "The values leave out spin–orbit coupling.", "The remaining notes are on the crystal's structure and ground state.", "The ground state's two gaps alone don't show whether spin–orbit coupling has inverted the bands.", "The magnetic orders were compared without spin–orbit coupling, which is strong on Os, and can change which is lowest.", "r²SCAN can choose the wrong magnetic order, or give one to a crystal that really has none."], "caution": "The crystal's structure or ground state is in some doubt; see the notes after the results.", "values": {"mean_charges_e": {"Tl": 0.83, "Sr": 1.64, "Os": 2.67, "O": -1.13}, "charges_of_unlike_sites_e": {"Os1": 2.5, "Os2": 2.85, "O1": -1.22, "O2": -1.14, "O3": -1.18, "O4": -1.12, "O5": -1.25, "O6": -1.05, "O7": -1.14, "O8": -1.16, "O9": -1.08, "O10": -1.06, "O11": -1.21, "O12": -0.94}, "mean_basin_volumes_Å3": {"Tl": 24.4, "Sr": 16.9, "Os": 9.6, "O": 14.2}}, "structure": {"cell": {"a": 5.819, "b": 6.024, "c": 10.361, "alpha": 74.14, "beta": 89.49, "gamma": 62.23}, "sites": [["Tl", "1a", 0, 0, 0], ["Tl", "1a", 0.4726, 0.0559, 0.4208], ["Sr", "1a", 0.1177, 0.7036, 0.3837], ["Sr", "1a", 0.3385, 0.3051, 0.0439], ["Sr", "1a", 0.5529, 0.862, 0.7819], ["Sr", "1a", 0.8513, 0.2776, 0.6301], ["Os", "1a", 0.2003, 0.5723, 0.7077], ["Os", "1a", 0.6375, 0.6567, 0.1995], ["O", "1a", 0.0082, 0.8068, 0.816], ["O", "1a", 0.1363, 0.3035, 0.8119], ["O", "1a", 0.2304, 0.8599, 0.5873], ["O", "1a", 0.3311, 0.924, 0.2441], ["O", "1a", 0.3934, 0.3374, 0.5981], ["O", "1a", 0.4388, 0.4885, 0.2147], ["O", "1a", 0.4759, 0.8599, 0.0159], ["O", "1a", 0.5211, 0.4451, 0.816], ["O", "1a", 0.7595, 0.897, 0.1961], ["O", "1a", 0.8052, 0.4769, 0.3745], ["O", "1a", 0.8695, 0.7015, 0.5958], ["O", "1a", 0.901, 0.4538, 0.1248]], "relaxed_in": "r²SCAN", "starting_structure": "a calculated one from the Alexandria database"}, "ground_state": {"method": "r²SCAN", "program": "our DFT code", "energy_above_hull_meV_per_atom": 66, "magnetic_order": "ferromagnetic", "kind_of_order_is_decided_in_this_method": false}, "notes_on_the_results": {"notes": ["The remaining notes are on the crystal's structure and ground state.", "The crystal's relaxation began in space group R3 with 10 atoms in the primitive cell, and didn't keep that symmetry.", "The magnetic order is undecided, since the lowest states are too close to rank with confidence.", "Without a U, the gap in r²SCAN of a compound with moments on an open d shell can be several times too narrow."]}, "run_times": {"this_property": ["Our DFT code, r²SCAN single point with Bader charges (40 atoms, 72 k-points, spin-polarised): 5.5 min on 16 vCPUs (Intel Xeon)."]}}